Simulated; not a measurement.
{"formula": "ZnIn2Te4", "space_group": "I-42m", "property": "dielectric response", "method": {"name": "r²SCAN perturbation theory for the field, and r²SCAN+rVV10 finite displacements for the vibrations, at 0 K", "program": "dft", "known_error": "In our tests against measurements, in r²SCAN, electronic permittivities of main-group and closed-shell compounds were typically 4% too high (65 crystals), and static ones under 20 were 4% off (85, mostly measured at room temperature)."}, "notes": ["In our tests on crystals that have gaps under 1.5 eV and no Pb or Bi, the electronic permittivity was up to 40% off.", "The indices and the reflectance, at normal incidence, hold well below the gap and above the vibrations, and the polarisability is by Clausius and Mossotti's relation. A single permittivity is a mean over directions, and the single index and the reflectance follow from the mean electronic permittivity. The principal indices are listed lowest first, and the birefringence is their spread.", "Tensors have x along a and y in the plane of a and b, and a Born tensor is that of the atom at its site's listed position, with a row for each direction of the field.", "The listed frequencies are harmonic, at Γ and transverse, with each degenerate set given once. Stability away from Γ wasn't calculated.", "The static permittivity is for a cell that keeps its shape, so it leaves out any part from a piezoelectric strain.", "The values leave out spin–orbit coupling.", "The remaining notes are on the crystal's structure and ground state.", "Without spin–orbit coupling, a narrow gap in r²SCAN+rVV10 of a compound of Sb, Te, Hg or Tl can be too wide as well as too narrow.", "With spin–orbit coupling a gap in r²SCAN+rVV10 is usually too narrow, so it needn't be nearer the real one than the gap without."], "caution": "Some of these results are doubtful; see the notes after them.", "structure": {"cell": {"a": 6.195, "c": 12.246}, "sites": [["Zn", "2a", 0, 0, 0], ["In", "4d", 0, 0.5, 0.25], ["Te", "8i", 0.2363, 0.2363, 0.3927]], "relaxed_in": "r²SCAN+rVV10", "starting_structure": "a calculated one from the Alexandria database"}, "values": {"static_permittivity": 11.8, "electronic_permittivity": 8.76, "ionic_permittivity": 3.01, "refractive_index": 2.96, "principal_refractive_indices": [2.956, 2.956, 2.966], "birefringence": 0.01, "reflectance_below_the_gap": 0.245, "electronic_polarisability_Å3_per_formula_unit": 40.5, "static_permittivity_tensor": [[11.8, 0, 0], [0, 11.8, 0], [0, 0, 11.7]], "electronic_permittivity_tensor": [[8.74, 0, 0], [0, 8.74, 0], [0, 0, 8.8]], "born_charges_e": [{"site": "Zn", "mean": 2.02, "tensor": [[1.92, 0, 0], [0, 1.92, 0], [0, 0, 2.22]]}, {"site": "In", "mean": 2.79, "tensor": [[2.87, -0.35, 0], [0.35, 2.87, 0], [0, 0, 2.65]]}, {"site": "Te", "mean": -1.9, "tensor": [[-1.91, 0.65, -0.38], [0.65, -1.91, -0.38], [-0.4, -0.4, -1.88]]}], "infrared_active_frequencies_cm-1": [50, 69, 79, 145, 159, 160, 174, 183], "permittivity_that_each_adds": [0.32, 0.0, 0.16, 0.44, 0.1, 1.26, 0.37, 0.35], "other_optical_frequencies_cm-1": [59, 99, 131, 136, 181], "highest_polar_longitudinal_frequency_cm-1": 196}, "measured": ["Measured on ZnIn2Te4 (I-4): highest zone-centre phonon 171 cm⁻¹ (far-infrared reflectivity)."], "ground_state": {"method": "r²SCAN+rVV10", "program": "dft", "energy_above_hull_meV_per_atom": 0, "magnetic_order": "none"}, "notes_on_the_results": {"notes": ["The least direct gap is only 1.10 eV in r²SCAN+rVV10, whose gaps are usually too narrow, so the electronic permittivity and the figures that grow with it may be too large. In our tests r²SCAN's ε∞ was 7% above measurement in GaAs, but 29% in Cu₂O, whose band edge has d states.", "Of the 3.01 that the ions add to the mean permittivity, 1.26 comes from the vibration at 160 cm⁻¹ (kinetic energy 50% Te and 50% In), 0.44 from that at 145 cm⁻¹ (56% Zn and 44% Te) and 0.37 from that at 174 cm⁻¹ (71% Zn and 29% Te). The lowest vibration that adds 0.1 or more is at 50 cm⁻¹ (63% Te, 25% In and 13% Zn), and adds 0.32. The polar vibrations' mean frequency, weighted by what each adds and taken over inverse squares, is 109 cm⁻¹.", "The lowest optical vibration's kinetic energy is 63% Te, 25% In and 13% Zn, and the highest one's 71% In and 26% Te."]}, "run_times": {"this_property": ["r²SCAN+rVV10 finite-difference Γ-point phonons with their ground state (7 atoms, 5×5×5 k-mesh): 30 s on 16 vCPUs (AMD EPYC).", "r²SCAN DFPT permittivity and Born charges with their ground state (7 atoms, 5×5×5 k-mesh, 7×7×7 k-mesh for the density and further k-points of its own for the field's response): 39 s on 16 vCPUs (AMD EPYC).", "Together these used 18 vCPU-minutes."]}}